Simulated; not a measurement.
{"formula": "ZrIrCuSn", "space_group": "F-43m", "property": "Bader charges", "method": {"name": "r²SCAN, with Bader's analysis of the density", "program": "our DFT code", "known_error": "In our tests on over 100 crystals, our DFT code's and VASP's mean charges of an element differed by 0.01 e in the median, and by about 0.3 e at most, in perchlorates, where our DFT code's match a calculation with all the electrons."}, "notes": ["A Bader charge is not an oxidation state: in a salt it's usually smaller, and in an alloy it also counts how the atoms share the space.", "Our own script averages the atoms' charges, and gives any maximum of the density on a bond between two like atoms of a non-metal or metalloid to those atoms.", "The values leave out spin–orbit coupling.", "The remaining notes are on the crystal's structure and ground state.", "In an intermetallic compound, boride, carbide or silicide of a transition metal, the gap in r²SCAN can be too wide as well as too narrow."], "values": {"mean_charges_e": {"Zr": 1.62, "Ir": -1.73, "Cu": -0.16, "Sn": 0.27}, "mean_basin_volumes_Å3": {"Zr": 13.2, "Ir": 23.0, "Cu": 13.5, "Sn": 18.0}}, "structure": {"cell": {"a": 6.468}, "sites": [["Zr", "4a", 0, 0, 0], ["Ir", "4c", 0.25, 0.25, 0.25], ["Cu", "4d", 0.75, 0.75, 0.75], ["Sn", "4b", 0.5, 0.5, 0.5]], "relaxed_in": "r²SCAN", "starting_structure": "a calculated one from the Open Quantum Materials Database"}, "ground_state": {"method": "r²SCAN", "program": "our DFT code", "energy_above_hull_meV_per_atom": 97, "magnetic_order": "none"}, "run_times": {"this_property": ["Our DFT code, r²SCAN single point with Bader charges (4 atoms, 8×8×8 k-mesh): 7 s on 4 vCPUs (AMD EPYC)."]}}